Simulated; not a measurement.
{"formula": "Li2O2", "space_group": "P-62m", "property": "spin–orbit splittings at the band edges", "method": {"name": "r²SCAN with spin–orbit coupling", "program": "dft", "known_error": "In our tests on 11 semiconductors with no atom heavier than tellurium, r²SCAN's split-off energies were typically 5% under the measured ones (in Carrier and Wei, arXiv:cond-mat/0403409), while its gaps are usually too narrow, and its spin splittings have had only one test against measurement (Sakano et al., arXiv:1205.3005)."}, "notes": ["The bands, and so the gap, were made self-consistent with spin–orbit coupling, with no atom moved.", "The remaining notes are on the crystal's structure and ground state.", "The gap in r²SCAN is typically 20 to 30% too narrow, by our tests."], "caution": "The crystal's structure or ground state is in some doubt; see the notes after the results.", "values": {"r²SCAN_gap_without_the_coupling_eV": 2.61, "r²SCAN_gap_with_the_coupling_eV": 2.6, "valence_top_at": "Γ", "conduction_bottom_at": "A", "valence_spin_splitting_meV": 0, "valence_spin_splitting_coefficient_α_eV_Å": "under 0.05", "conduction_spin_splitting_meV": 0, "conduction_spin_splitting_coefficient_α_eV_Å": "under 0.05"}, "measured": ["Measured on Li2O2 (P63/mmc): optical gap 3.0 eV (powder, 295 K, UV/Vis diffuse reflectance)."], "structure": {"cell": {"a": 5.306, "c": 3.953}, "sites": [["Li", "3f", 0.311, 0, 0], ["Li", "3g", 0.6449, 0, 0.5], ["O", "2e", 0, 0, 0.3097], ["O", "4h", "1/3", "2/3", 0.1917]], "relaxed_in": "r²SCAN", "starting_structure": "a guess, made by putting other elements into another crystal's structure, and relaxing or resizing it with learned potentials"}, "ground_state": {"method": "r²SCAN", "program": "dft", "energy_above_hull_meV_per_atom": 14, "magnetic_order": "none"}, "notes_on_the_results": {"notes": ["Without the coupling, the conduction edge at A has three levels within 277 meV. With it, the second pair of levels there lies 232 meV higher than the first, and the third 277 meV higher. The closest fit to one threefold level has a split-off energy of under 1 meV. That doesn't count as a value, since unrelated levels can fit so small an energy by chance.", "Without the coupling, the valence edge isn't a threefold level that lies clear of the other bands, so it gets no split-off energy.", "Spins at the valence edge: the band's two branches lie within 1 meV of each other. Near Γ they have no splitting that is linear in k, or one with a coefficient under 0.05 eV Å.", "Spins at the conduction edge: the band's two branches lie within 1 meV of each other. Near A they have no splitting that is linear in k, or one with a coefficient under 0.05 eV Å.", "The remaining notes are on the crystal's structure and ground state.", "The crystal lies 14 meV per atom above another structure of this formula, one from the Materials Project in space group P6_3/mmc."]}, "run_times": {"this_property": ["r²SCAN+SOC single point with band energies (12 atoms, 150 k-points, with a search for the band edges over many further k-points): 8 s on 16 vCPUs (AMD EPYC)."]}}